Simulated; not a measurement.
{"formula": "LaCeSbO2", "space_group": "I4mm", "property": "band gap", "method": {"name": "HSE06, without phonons or spin–orbit coupling", "program": "dft", "known_error": "In our tests HSE06 left no gap in two magnets that are measured to have one of about 1 eV or more."}, "notes": ["The calculation keeps the crystal's symmetry, so it could miss a gap that needs orbitals or charges to order, or atoms to pair.", "The remaining notes are on the crystal's structure and ground state.", "r²SCAN leaves the 4f electron of trivalent Ce at the Fermi level, which can make an insulator a metal. A partly filled 4f shell has several states in r²SCAN, and a calculation can end in one that is up to 0.1 eV per atom above the lowest.", "Without a U, r²SCAN can turn an insulating oxide or halide with moments into a metal.", "r²SCAN can give a metal moments that are too large, or that the real one lacks, and can choose the wrong order."], "caution": "The crystal's structure or ground state is in some doubt; see the notes after the results.", "structure": {"cell": {"a": 4.024, "c": 13.398}, "sites": [["La", "2a", 0, 0, 0], ["Ce", "2a", 0, 0, 0.3179], ["Sb", "2a", 0, 0, 0.6622], ["O", "4b", 0, 0.5, 0.4036]], "relaxed_in": "r²SCAN", "starting_structure": "a calculated one from the Alexandria database"}, "values": {"band_gap_eV": 0.0, "sizes_of_the_largest_moments_within_atomic_spheres_μB": {"Ce": 0.84}}, "ground_state": {"method": "r²SCAN", "program": "dft", "energy_above_hull_meV_per_atom": 0, "band_gap_eV": 0.0, "band_gap_with_spin_orbit_eV": 0.0, "magnetic_order": "antiferromagnetic"}, "notes_on_the_results": {"notes": ["The remaining notes are on the crystal's structure and ground state.", "In its magnetic order, a distortion strains the crystal by up to 0.4%, which is averaged out in the structure that is given."]}, "run_times": {"this_property": ["HSE06 single point with band energies, 2 runs (10 atoms, 80 k-points, bands at 5 k-points, spin-polarised): 14 to 48 min each on 16 vCPUs (Intel Xeon).", "PBEsol+U single point, 2 runs (10 atoms, 16 k-points, spin-polarised): 12 to 39 s each on 4 vCPUs (Intel Xeon).", "PBEsol+U search for the lowest filling of the orbitals (10 atoms, 16 k-points, spin-polarised, light settings): 2.5 min on 4 vCPUs (Intel Xeon).", "Together these used 17 vCPU-hours."]}}